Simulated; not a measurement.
{"formula": "Bi2ZnRhO6", "space_group": "R3", "property": "plasma frequency and Fermi velocity", "method": {"name": "r²SCAN", "program": "The DFT code and BoltzTraP2 26.3.1", "known_error": "In our tests on 28 metals, its plasma frequencies missed the measured ones by 13% in the median and were mostly too high, most of all in the magnets Fe and FeSn, at 1.7 and 2.6 times the measured."}, "notes": ["BoltzTraP2 interpolated the bands from 825 irreducible k-points. The sums over the Fermi surface are at 300 K, without spin–orbit coupling. The plasma frequency is Drude's, unscreened. All electrons are taken to have one mean free path λ, which isn't calculated. Correlations that make electrons heavier are left out.", "These are the figures of the magnetic order that is given, and can change much with that order.", "The remaining notes are on the crystal's structure and ground state.", "Without a U, r²SCAN can turn an insulating oxide or halide with moments into a metal.", "The magnetic orders were compared without spin–orbit coupling, which is strong on Rh, and can change which is lowest.", "r²SCAN can give a metal moments that are too large, or that the real one lacks, and can choose the wrong order."], "caution": "Some of these results are doubtful; see the notes after them.", "values": {"plasma_frequency_eV": 1.18, "rms_fermi_velocity_1e5_m_per_s": 1.83, "resistivity_times_mean_free_path_1e-16_ohm_m2": 67.0, "lowest_plasma_frequency_eV": 0.82, "highest_plasma_frequency_eV": 1.33, "resistivity_times_mean_free_path_along_best_axis_1e-16_ohm_m2": 53.8, "resistivity_times_mean_free_path_along_worst_axis_1e-16_ohm_m2": 132, "spin_polarisation_of_current_percent": -98}, "structure": {"cell": {"a": 5.618, "c": 13.812}, "sites": [["Bi", "3a", 0, 0, 0], ["Bi", "3a", 0, 0, 0.4934], ["Zn", "3a", 0, 0, 0.226], ["Rh", "3a", 0, 0, 0.7124], ["O", "9b", 0.0892, 0.3468, 0.7846], ["O", "9b", 0.0943, 0.7313, 0.2872]], "relaxed_in": "r²SCAN", "starting_structure": "a calculated one from the Alexandria database"}, "ground_state": {"method": "r²SCAN", "program": "dft", "energy_above_hull_meV_per_atom": 69, "magnetic_order": "ferromagnetic"}, "notes_on_the_results": {"notes": ["The plasma frequency is 1.33 eV in the ab plane and 0.82 along c, with a root mean square of 1.18.", "The resistivity times λ is 53.8 × 10⁻¹⁶ Ω m² in the ab plane and 132 along c, with a harmonic mean of 67.0.", "The mean plasma frequency is 0.13 eV for the majority spin and 1.18 eV for the minority spin, which add in squares. In these sums the two spins have 0.02 and 0.18 states per eV and atom, with root-mean-square velocities of 0.69 and 1.90 × 10⁵ m/s. With one relaxation time, the current's spin polarisation is 98%, in favour of the minority spin.", "In this method it has few carriers, whose number rests on a slight overlap of the bands, so these figures are only rough.", "The remaining notes are on the crystal's structure and ground state.", "The Rh ions lie on a symmetry axis and, by a rough count from the net moment, may have their d level partly filled. Uniform strains that split it led to no clearly lower state, but no run started from a Jahn–Teller distortion that alternates from ion to ion. So r²SCAN could have missed a gap that needs such a distortion, or an order of the orbitals or charges.", "Spin–orbit coupling takes the ground state's density of states at the Fermi level from 0.23 to 0.32 per eV per atom."]}, "run_times": {"this_property": ["r²SCAN single point with band energies, 5 runs (10 atoms, 1,024 k-points, spin-polarised): from 31 s (bands at 125 k-points) to 51 s (bands at 825 k-points) on 16 vCPUs (AMD EPYC), summing to 3.5 min.", "BoltzTraP2, band interpolation and Boltzmann transport, 3 runs (10 atoms, 5 bands): from 4 s (125 irreducible k-points) to 6 s (825 irreducible k-points) on 4 vCPUs (AMD EPYC), summing to 14 s.", "Together these used 57 vCPU-minutes."]}}